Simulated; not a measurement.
{"formula": "AgCu2SbS4", "space_group": "I-42m", "property": "Seebeck coefficient against doping and temperature", "of": {"carriers": "electrons"}, "method": {"name": "Boltzmann equation at a constant relaxation time, on HSE06's bands with spin–orbit coupling, as our own script fitted them to its levels and r²SCAN's", "program": "The DFT code and BoltzTraP2 26.3.1", "known_error": "In our tests on five undoped semimetals at 300 K, it had the wrong sign in two, and missed the measured coefficients by 8 to 79 μV/K, while it gave another, Fe₂VAl, a false gap of about 1 eV. In later tests with the DFT code on ScAs and WSi₂, whose bands overlap by over 1 eV, it had the right signs, and missed their small coefficients by up to 7 μV/K. In our tests on 16 doped crystals with gaps under 1 eV in r²SCAN, it missed 66 measured coefficients by 20 μV/K in the median, and nine in ten by under 70."}, "notes": ["BoltzTraP2 interpolated the bands from 171 k-points that symmetry leaves distinct, and misses further points near the edges by about 5 meV.", "Each mass is that of one parabolic band with as many electrons and the same conductivity or Seebeck coefficient. Those are of the electrons alone, and count the undoped crystal's own among them.", "The values without an axis are for grains of all orientations side by side.", "While one sign of carrier conducts, the coefficient depends on how the relaxation time changes with energy, and not on its length. The second set of values has scattering in proportion to the density of states, which in doped crystals missed measurements by more, nearly always falling short, and sometimes had the wrong sign.", "Doping only moves the Fermi level in the static crystal's bands, which is crude at 10²¹ per cm³. Phonon drag and polarons are left out, and whether the crystal can be so doped or so heated isn't calculated.", "The remaining notes are on the crystal's structure and ground state.", "r²SCAN puts Cu's and Ag's filled d levels too high, so such a compound's gap is typically 0.6 to 1.1 eV too narrow, and can close."], "caution": "Some of these results are doubtful; see the notes after them.", "values": {"net_doping_per_cm3": [1e+18, 1e+19, 1e+20, 1e+21], "seebeck_coefficient_microvolt_per_K": {"300 K": [-251, -95, -52, null], "600 K": [-357, -181, -103, null], "900 K": [-377, -274, -157, -88]}, "seebeck_coefficient_with_scattering_by_density_of_states_microvolt_per_K": {"300 K": [-194, -47, 48, null], "600 K": [-281, -103, 24, null], "900 K": [-337, -165, -14, 71]}, "seebeck_coefficient_by_axis_microvolt_per_K": {"a": {"300 K": [-251, -95, -57, null], "600 K": [-358, -184, -113, null], "900 K": [-377, -282, -170, -96]}, "c": {"300 K": [-250, -95, -44, null], "600 K": [-354, -178, -87, null], "900 K": [-377, -261, -135, -67]}}, "conductivity_over_relaxation_time_1e18_per_ohm_m_s": {"300 K": [0.17, 1.5, 8.1, null], "600 K": [0.14, 1.2, 7.1, null], "900 K": [0.12, 0.88, 5.7, 25]}, "conductivity_over_relaxation_time_by_axis_1e18_per_ohm_m_s": {"a": {"300 K": [0.15, 1.3, 7.3, null], "600 K": [0.12, 1.1, 6.5, null], "900 K": [0.11, 0.79, 5.4, 27]}, "c": {"300 K": [0.21, 1.8, 9.7, null], "600 K": [0.17, 1.5, 8.2, null], "900 K": [0.14, 1.0, 6.3, 21]}}, "undoped_seebeck_coefficient_microvolt_per_K": {"600 K": -324, "900 K": -169}, "undoped_seebeck_coefficient_with_scattering_by_density_of_states_microvolt_per_K": {"600 K": -602, "900 K": -399}, "undoped_seebeck_coefficient_by_axis_microvolt_per_K": {"a": {"600 K": -292, "900 K": -145}, "c": {"600 K": -373, "900 K": -207}}, "undoped_conductivity_over_relaxation_time_1e18_per_ohm_m_s": {"600 K": 0.0029, "900 K": 0.059}, "undoped_conductivity_over_relaxation_time_by_axis_1e18_per_ohm_m_s": {"a": {"600 K": 0.0027, "900 K": 0.055}, "c": {"600 K": 0.0035, "900 K": 0.067}}, "undoped_carriers_of_each_sign_per_cm3": {"600 K": 1.6e+16, "900 K": 4.5e+17}, "fermi_level_above_the_conduction_band_bottom_eV": {"300 K": [0.0, 0.1, 0.31, null], "600 K": [-0.08, 0.06, 0.27, null], "900 K": [-0.19, -0.02, 0.21, 0.47]}, "conductivity_mass_in_electron_masses": {"300 K": [0.16, 0.19, 0.35, null], "600 K": [0.2, 0.23, 0.4, null], "900 K": [0.3, 0.32, 0.5, 1.1]}, "seebeck_mass_in_electron_masses": {"300 K": [0.15, 0.16, 0.37, null], "600 K": [0.17, 0.19, 0.4, null], "900 K": [0.26, 0.28, 0.47, 1.0]}, "highest_power_factor_over_relaxation_time_1e10_W_per_m_K2_s": {"300 K": 4.0, "600 K": 12, "900 K": 20}, "doping_at_that_power_factor_per_cm3": {"300 K": 3e+20, "600 K": 5e+20, "900 K": 6e+20}, "seebeck_coefficient_at_that_power_factor_microvolt_per_K": {"300 K": -49, "600 K": -80, "900 K": -107}, "with_a_coefficient_of_at_least_100_microvolt_per_K": {"highest_power_factor_over_relaxation_time_1e10_W_per_m_K2_s": {"300 K": 1.4, "600 K": 8.8}, "doping_at_that_power_factor_per_cm3": {"300 K": 5e+18, "600 K": 1e+20}, "seebeck_coefficient_at_that_power_factor_microvolt_per_K": {"300 K": -138, "600 K": -100}}, "gap_of_these_bands_eV": 0.72}, "structure": {"cell": {"a": 5.579, "c": 10.71}, "sites": [["Ag", "2a", 0, 0, 0], ["Cu", "4d", 0, 0.5, 0.25], ["Sb", "2b", 0, 0, 0.5], ["S", "8i", 0.2402, 0.2402, 0.3603]], "relaxed_in": "r²SCAN", "starting_structure": "a calculated one from the Alexandria database"}, "ground_state": {"method": "r²SCAN", "program": "dft", "energy_above_hull_meV_per_atom": 18, "magnetic_order": "none"}, "notes_on_the_results": {"notes": ["The bands are r²SCAN's, corrected by a fit to HSE06's own levels at 55 k-points. Near the edges the fit misses a point that is left out of it by about 18 meV, on average.", "The bands have a gap of 0.72 eV, against next to no gap or overlap in r²SCAN with spin–orbit coupling. HSE06 was made self-consistent on a thin k-mesh, which can widen a narrow gap by about 0.05 eV.", "Within 0.3 eV of their bottom, the conduction bands have minima at Γ (one valley). Near the valence band's top the fit misses one of HSE06's own levels by 29 meV.", "If the real crystal has a gap, even HSE06 may leave it too narrow or closed, since the structure was relaxed without one, which can move the bonds that set it.", "The undoped crystal's own electrons and holes change the coefficient by 10 μV/K or more up to 10¹⁸ per cm³ at 900 K, and the second set's often at heavier doping and lower temperature too. Those values hang on the gap, and on giving electrons and holes the same relaxation time.", "The undoped values hang on the gap, and the coefficient above all on the assumption that electrons and holes have the same relaxation time. At 600 K they hold only for a perfect crystal, since a real one's defects can outnumber so few carriers. At 300 K the gap is too wide for the sums to give them.", "A null Seebeck coefficient at one doping is where the Fermi level would lie over 0.5 eV beyond the gap, which wasn't calculated.", "The highest power factor is sought among the dopings of 10¹⁷ to 10²¹ per cm³ that give the coefficient the carriers' own sign, and leave the Fermi level within 0.5 eV of the gap. At 300 and 600 K its coefficient is under 100 μV/K in size, so the carriers' own conduction of heat would leave a poor thermoelectric."]}, "run_times": {"this_property": ["r²SCAN+SOC single point with band energies, 7 runs (8 atoms, 392 k-points): from 19 s (bands at 8 k-points) to 56 s (bands at 86 k-points) on 16 vCPUs (AMD EPYC), summing to 3.3 min.", "Gaussian-process model of a hybrid's correction to the bands, 4 runs: 2 s each on 4 vCPUs (AMD EPYC), summing to 8 s.", "HSE06+SOC single point with band energies, 3 runs (8 atoms, 3×3×3 k-mesh, light settings): from 1.9 min (bands at 15 k-points) to 2.7 min (bands at 19 k-points) on 16 vCPUs (AMD EPYC), summing to 6.6 min.", "BoltzTraP2, band interpolation and Boltzmann transport (8 atoms, 10 bands, 171 irreducible k-points): 11 s on 4 vCPUs (AMD EPYC).", "BoltzTraP2, band interpolation and search for valleys (8 atoms, 10 bands, 171 irreducible k-points): 10 s on 4 vCPUs (AMD EPYC).", "Together these used 2.7 vCPU-hours."]}}